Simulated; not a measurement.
{"formula": "Rb2TlTiI6", "space_group": "P-1", "property": "effective masses", "method": {"name": "r²SCAN+U+rVV10 without spin–orbit coupling or phonons, as the bare bands' conductivity masses, averaged over each edge's carriers at 300 K", "program": "The DFT code and BoltzTraP2 26.3.1"}, "notes": ["A carrier's mass is the harmonic mean over directions.", "The distance to the next band is the least at one k-point, among the states within 0.1 eV of the edge.", "Spin–orbit coupling on its heavy atoms can change the masses markedly.", "The moments are held in their order, which a real crystal may have lost at 300 K. Another order, even of nearly the same energy, can halve or double a heavy mass.", "These masses can depend strongly on the U, and with the same U two codes differed by a quarter in one of our tests. Real carriers in such a crystal may hop as small polarons, which are left out.", "The remaining notes are on the crystal's structure and ground state.", "In our tests on five chlorides and bromides, the gap in r²SCAN with a U was up to 1.5 eV too narrow.", "r²SCAN+U+rVV10 can choose the wrong magnetic order, or give one to a crystal that really has none.", "A U can give moments to a compound with one d electron that really has none, as it does the metal SrVO₃, and VO₂, whose ions really pair.", "With a U, an order of the d orbitals can distort a crystal far more than it really does."], "caution": "Some of these results are doubtful; see the notes after them.", "values": {"electron_mass_mₑ": 11, "electron_masses_by_direction_mₑ": {"at 7° from [01−1]": 6.0, "at 16° from [101]": 13, "at 20° from [1−1−1]": 37}, "electron_density_of_states_mass_mₑ": 6.9, "effective_density_of_conduction_states_at_300_K_per_cm3": 4.6e+20, "distance_to_the_next_conduction_band_of_its_spin_eV": 0.02, "hole_mass_mₑ": 3.5, "hole_masses_by_direction_mₑ": {"at 18° from [101]": 1.7, "at 18° from [1−1−1]": 6.2, "at 25° from [11−1]": 11}, "hole_density_of_states_mass_mₑ": 7.0, "effective_density_of_valence_states_at_300_K_per_cm3": 4.6e+20, "distance_to_the_next_valence_band_of_its_spin_eV": 0.0}, "structure": {"cell": {"a": 7.943, "b": 8.184, "c": 8.61, "alpha": 63.61, "beta": 63.57, "gamma": 64.21}, "sites": [["Rb", "2i", 0.26, 0.2268, 0.2651], ["Tl", "1a", 0, 0, 0], ["Ti", "1h", 0.5, 0.5, 0.5], ["I", "2i", 0.1772, 0.3587, 0.6692], ["I", "2i", 0.2741, 0.7968, 0.666], ["I", "2i", 0.3678, 0.7417, 0.1884]], "relaxed_in": "r²SCAN+U+rVV10 (U = 1.4 eV on Ti)", "starting_structure": "a calculated one from the Alexandria database"}, "ground_state": {"method": "r²SCAN+U+rVV10", "program": "dft", "energy_above_hull_meV_per_atom": 24, "magnetic_order": "antiferromagnetic", "kind_of_order_is_decided_in_this_method": false}, "notes_on_the_results": {"notes": ["The magnetic cell is twice as large as the crystal's primitive cell. That folds the bands, so the next band can be the same one, brought from another wavevector.", "The remaining notes are on the crystal's structure and ground state.", "The crystal's relaxation began in space group R-3 with 10 atoms in the primitive cell, and didn't keep that symmetry.", "The magnetic order is undecided, since the lowest states are too close to rank with confidence. The spins lie 7.9 Å or more apart and hardly couple, so they would be paramagnetic at all but the lowest temperatures.", "The gap depends on the order: in r²SCAN+U+rVV10 and on the same k-points, another state, with a net moment of 1.0 μB per formula unit, has a gap that is 0.09 eV narrower."], "on_the_method": {"known_error": "We have no test on magnets or on bands as narrow as its electrons' and holes', whose masses depend strongly on the functional and the U, and whose real carriers often hop as small polarons."}}, "run_times": {"this_property": ["r²SCAN+U+rVV10 single point with band energies, 7 runs (20 atoms, 60 k-points, spin-polarised): from 42 s (bands at 38 k-points) to 7.1 min (bands at 320 k-points) on 16 vCPUs, summing to 28 min.", "BoltzTraP2, band interpolation and Boltzmann transport (20 atoms, 18 bands, 728 irreducible k-points): 31 s on 4 vCPUs (Intel Xeon).", "Together these used 7.5 vCPU-hours."]}}